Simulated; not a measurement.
{"series": "Capture at the (0/-1) level of defects on a site of Ga in zinc-blende GaP", "what_changes": "the atom that is put in", "about": "These values are gathered from the members' own records, and the series may have further members that aren't given here. A pair of members is compared in the methods that have both. The methods disagree on it if two put it in opposite orders, each by more than any stated margin, and it's otherwise too close to tell if one is within that margin. Signs are counted likewise. A percentage is null where the mean size is within the margin. Agreement between methods doesn't show that they're right.", "quantities": [{"quantity": "the level above the valence band, in eV", "methods_and_checks": ["DFT, in supercells of 120 to 224 sites, with the screened hybrid HSE06, r²SCAN with 1/ε∞ of exact exchange (DD-r²SCAN), the middle-range hybrid HISS and plain r²SCAN. Each has its own band edges and its own curves, along the line between the two charges' minima. A small v is a vacancy. HSE06's levels passed their lab check, missing 55 measured ones, mostly in Si, Ge and GaN, by 0.13 eV on average (10% of the gap), while HISS's and r²SCAN's failed it. HSE06's differences within a host missed by 0.14 eV, nearly their own mean size, its only three in oxides were about 0.4 eV too shallow, and no gate oxide or silicon nitride was checked."], "members": [{"member": "v_Ga", "note": "Its own record has further notes.", "DD-r²SCAN": 0.57, "HISS": 0.73, "r²SCAN": 0.3}, {"member": "P_Ga", "note": "Its own record has further notes.", "HSE06": 1.99, "DD-r²SCAN": 1.94, "HISS": 2.26, "r²SCAN": 1.6}, {"member": "Ti_Ga", "HSE06": 1.54, "HISS": 1.64}, {"member": "V_Ga", "HSE06": 1.6, "DD-r²SCAN": 1.64, "HISS": 1.64, "r²SCAN": 1.44}, {"member": "Cr_Ga", "HSE06": 0.96, "DD-r²SCAN": 1.08, "HISS": 0.92, "r²SCAN": 0.95}, {"member": "Mn_Ga", "DD-r²SCAN": 0.36}, {"member": "Co_Ga", "note": "Its own record has further notes."}, {"member": "Ni_Ga", "HSE06": 0.34, "DD-r²SCAN": 0.48, "r²SCAN": 0.45}, {"member": "Cu_Ga", "note": "Its own record has further notes.", "HISS": 0.38}, {"member": "As_Ga", "note": "Its own record has further notes.", "HSE06": 2.14, "HISS": 2.37, "r²SCAN": 1.83}, {"member": "Zr_Ga", "HSE06": 1.97, "DD-r²SCAN": 1.95, "HISS": 2.25, "r²SCAN": 1.62}, {"member": "Nb_Ga", "note": "Its own record has further notes.", "HSE06": 2.15, "DD-r²SCAN": 2.2}, {"member": "Mo_Ga", "HSE06": 1.45, "DD-r²SCAN": 1.48, "HISS": 1.74, "r²SCAN": 1.14}, {"member": "Tc_Ga", "HSE06": 1.71, "DD-r²SCAN": 1.73, "r²SCAN": 1.45}, {"member": "Ru_Ga", "note": "Its own record has further notes.", "HSE06": 1.38, "HISS": 1.47, "r²SCAN": 1.18}, {"member": "Rh_Ga", "note": "Its own record has further notes.", "HSE06": 0.93, "DD-r²SCAN": 0.95, "HISS": 0.95}, {"member": "Pd_Ga", "note": "Its own record has further notes."}, {"member": "Ag_Ga", "note": "Its own record has further notes.", "HISS": 0.57, "r²SCAN": 0.34}, {"member": "Sb_Ga", "note": "Its own record has further notes. It's outside the gap in r²SCAN.", "HSE06": 2.15, "DD-r²SCAN": 2.15, "HISS": 2.4, "r²SCAN": 1.85}, {"member": "Hf_Ga", "HISS": 2.42, "r²SCAN": 1.73}, {"member": "Ta_Ga", "note": "Its own record has further notes.", "DD-r²SCAN": 2.22, "HISS": 2.54, "r²SCAN": 1.82}, {"member": "W_Ga", "HSE06": 1.54, "DD-r²SCAN": 1.55, "HISS": 1.84, "r²SCAN": 1.21}, {"member": "Re_Ga", "DD-r²SCAN": 1.82, "HISS": 2.04}, {"member": "Os_Ga", "note": "Its own record has further notes.", "DD-r²SCAN": 1.54, "r²SCAN": 1.29}, {"member": "Ir_Ga", "note": "Its own record has further notes.", "HSE06": 1.25, "DD-r²SCAN": 1.25, "r²SCAN": 1.03}, {"member": "Pt_Ga", "note": "Its own record has further notes.", "HSE06": 0.9, "DD-r²SCAN": 0.97, "HISS": 1.06, "r²SCAN": 0.74}, {"member": "Au_Ga", "note": "Its own record has further notes.", "HSE06": 0.57}, {"member": "Hg_Ga", "note": "Its own record has further notes.", "HISS": 0.22}]}, {"quantity": "the mean of the two charges' relaxation energies, in eV", "methods_and_checks": ["DFT, in supercells of 120 to 224 sites, with the screened hybrid HSE06, r²SCAN with 1/ε∞ of exact exchange (DD-r²SCAN), the middle-range hybrid HISS and plain r²SCAN. Each has its own band edges and its own curves, along the line between the two charges' minima. A small v is a vacancy. These missed their lab check: 20 in HSE06, mostly in GaN, were too large by 0.17 eV on average (53% of their mean), as an offset and not a factor, though changes within a host were good to 28%."], "members": [{"member": "v_Ga", "note": "Its own record has further notes."}, {"member": "P_Ga", "note": "Its own record has further notes.", "DD-r²SCAN": 0.3}, {"member": "Ti_Ga", "HISS": 0.12, "r²SCAN": 0.08}, {"member": "V_Ga", "r²SCAN": 0.17}, {"member": "Cr_Ga", "DD-r²SCAN": 0.17}, {"member": "Mn_Ga", "note": "HISS's rests on an extended curve.", "HSE06": 0.09, "DD-r²SCAN": 0.09, "r²SCAN": 0.09}, {"member": "Co_Ga", "note": "Its own record has further notes. HISS's rests on an extended curve.", "HSE06": 0.06, "DD-r²SCAN": 0.06, "HISS": 0.06, "r²SCAN": 0.07}, {"member": "Ni_Ga", "HSE06": 0.17, "DD-r²SCAN": 0.17}, {"member": "Cu_Ga", "note": "Its own record has further notes.", "r²SCAN": 0.08}, {"member": "As_Ga", "note": "Its own record has further notes. HSE06's, DD-r²SCAN's, HISS's and r²SCAN's rest on an extended curve.", "HSE06": 0.55, "DD-r²SCAN": 0.54, "HISS": 0.59}, {"member": "Zr_Ga", "HSE06": 0.07, "DD-r²SCAN": 0.07, "HISS": 0.08, "r²SCAN": 0.07}, {"member": "Nb_Ga", "note": "Its own record has further notes.", "HSE06": 0.08, "DD-r²SCAN": 0.08, "HISS": 0.09, "r²SCAN": 0.08}, {"member": "Mo_Ga", "HSE06": 0.09, "DD-r²SCAN": 0.09, "HISS": 0.09, "r²SCAN": 0.08}, {"member": "Tc_Ga"}, {"member": "Ru_Ga", "note": "Its own record has further notes.", "HISS": 0.22, "r²SCAN": 0.17}, {"member": "Rh_Ga", "note": "Its own record has further notes.", "DD-r²SCAN": 0.17, "HISS": 0.22}, {"member": "Pd_Ga", "note": "Its own record has further notes.", "r²SCAN": 0.17}, {"member": "Ag_Ga", "note": "Its own record has further notes.", "DD-r²SCAN": 0.12, "r²SCAN": 0.09}, {"member": "Sb_Ga", "note": "Its own record has further notes. HSE06's, DD-r²SCAN's, HISS's and r²SCAN's rest on an extended curve.", "HISS": 0.36}, {"member": "Hf_Ga", "HSE06": 0.07, "DD-r²SCAN": 0.07, "HISS": 0.07, "r²SCAN": 0.06}, {"member": "Ta_Ga", "note": "Its own record has further notes.", "HSE06": 0.08, "DD-r²SCAN": 0.08, "HISS": 0.08, "r²SCAN": 0.07}, {"member": "W_Ga", "HSE06": 0.08, "DD-r²SCAN": 0.08, "HISS": 0.09, "r²SCAN": 0.08}, {"member": "Re_Ga", "HSE06": 0.17, "DD-r²SCAN": 0.17}, {"member": "Os_Ga", "note": "Its own record has further notes.", "DD-r²SCAN": 0.17}, {"member": "Ir_Ga", "note": "Its own record has further notes."}, {"member": "Pt_Ga", "note": "Its own record has further notes.", "HISS": 0.22, "r²SCAN": 0.17}, {"member": "Au_Ga", "note": "Its own record has further notes.", "HISS": 0.17, "r²SCAN": 0.12}, {"member": "Hg_Ga", "note": "Its own record has further notes. HISS's rests on an extended curve.", "HSE06": 0.07, "DD-r²SCAN": 0.06}]}, {"quantity": "the classical barrier to capturing an electron, in eV, where the level is in the gap and the curves give one under 2.5", "methods_and_checks": ["DFT, in supercells of 120 to 224 sites, with the screened hybrid HSE06, r²SCAN with 1/ε∞ of exact exchange (DD-r²SCAN), the middle-range hybrid HISS and plain r²SCAN. Each has its own band edges and its own curves, along the line between the two charges' minima. A small v is a vacancy. These missed their lab check: half of 16 in HSE06 were 0.12 to 2.3 eV where the measured activation energy is under 0.09, so a high one doesn't show that the real capture is slow."], "members": [{"member": "v_Ga", "note": "Its own record has further notes. HSE06's, DD-r²SCAN's and r²SCAN's rest on an extended curve."}, {"member": "P_Ga", "note": "Its own record has further notes. DD-r²SCAN's rests on an extended curve.", "HSE06": 0.0, "DD-r²SCAN": 0.02, "HISS": 0.0, "r²SCAN": 0.0}, {"member": "Ti_Ga"}, {"member": "V_Ga", "note": "HSE06's, DD-r²SCAN's, HISS's and r²SCAN's rest on an extended curve."}, {"member": "Cr_Ga", "note": "HSE06's, DD-r²SCAN's and r²SCAN's rest on an extended curve."}, {"member": "Mn_Ga", "note": "HSE06's is over 2.5."}, {"member": "Co_Ga", "note": "Its own record has further notes. HSE06's is over 2.5."}, {"member": "Ni_Ga", "note": "HSE06's is over 2.5. r²SCAN's rests on an extended curve."}, {"member": "Cu_Ga", "note": "Its own record has further notes. HSE06's is over 2.5."}, {"member": "As_Ga", "note": "Its own record has further notes. HSE06's and r²SCAN's rest on an extended curve.", "HSE06": 0.08, "DD-r²SCAN": 0.04, "HISS": 0.07}, {"member": "Zr_Ga"}, {"member": "Nb_Ga", "note": "Its own record has further notes. HSE06's and DD-r²SCAN's rest on an extended curve.", "HSE06": 0.0, "DD-r²SCAN": 0.01, "HISS": 0.0, "r²SCAN": 0.01}, {"member": "Mo_Ga"}, {"member": "Tc_Ga", "note": "HSE06's, DD-r²SCAN's, HISS's and r²SCAN's rest on an extended curve."}, {"member": "Ru_Ga", "note": "Its own record has further notes. HSE06's, DD-r²SCAN's, HISS's and r²SCAN's rest on an extended curve."}, {"member": "Rh_Ga", "note": "Its own record has further notes. HSE06's and DD-r²SCAN's rest on an extended curve."}, {"member": "Pd_Ga", "note": "Its own record has further notes. HSE06's is over 2.5. r²SCAN's rests on an extended curve."}, {"member": "Ag_Ga", "note": "Its own record has further notes. HSE06's is over 2.5."}, {"member": "Sb_Ga", "note": "Its own record has further notes. DD-r²SCAN's rests on an extended curve.", "HSE06": 0.04, "DD-r²SCAN": 0.02, "HISS": 0.05}, {"member": "Hf_Ga", "HSE06": 0.02, "HISS": 0.01, "r²SCAN": 0.01}, {"member": "Ta_Ga", "note": "Its own record has further notes. DD-r²SCAN's rests on an extended curve.", "HSE06": 0.0, "DD-r²SCAN": 0.01, "HISS": 0.02, "r²SCAN": 0.01}, {"member": "W_Ga", "DD-r²SCAN": 1.59, "HISS": 1.06, "r²SCAN": 1.06}, {"member": "Re_Ga", "note": "HSE06's, DD-r²SCAN's, HISS's and r²SCAN's rest on an extended curve.", "r²SCAN": 0.06}, {"member": "Os_Ga", "note": "Its own record has further notes. HSE06's, DD-r²SCAN's, HISS's and r²SCAN's rest on an extended curve."}, {"member": "Ir_Ga", "note": "Its own record has further notes. HSE06's, HISS's and r²SCAN's rest on an extended curve."}, {"member": "Pt_Ga", "note": "Its own record has further notes. HSE06's is not found, as too few points count."}, {"member": "Au_Ga", "note": "Its own record has further notes. HSE06's is over 2.5."}, {"member": "Hg_Ga", "note": "Its own record has further notes. HSE06's is over 2.5."}]}, {"quantity": "the classical barrier to capturing a hole, in eV, where the level is in the gap and the curves give one under 2.5", "methods_and_checks": ["DFT, in supercells of 120 to 224 sites, with the screened hybrid HSE06, r²SCAN with 1/ε∞ of exact exchange (DD-r²SCAN), the middle-range hybrid HISS and plain r²SCAN. Each has its own band edges and its own curves, along the line between the two charges' minima. A small v is a vacancy. These missed their lab check: half of 16 in HSE06 were 0.12 to 2.3 eV where the measured activation energy is under 0.09, so a high one doesn't show that the real capture is slow."], "members": [{"member": "v_Ga", "note": "Its own record has further notes. HSE06's, DD-r²SCAN's, HISS's and r²SCAN's rest on an extended curve.", "r²SCAN": 0.03}, {"member": "P_Ga", "note": "Its own record has further notes. HSE06's is not found, as the level stops moving."}, {"member": "Ti_Ga", "note": "HSE06's is over 2.5."}, {"member": "V_Ga", "note": "HSE06's is over 2.5. HISS's and r²SCAN's rest on an extended curve."}, {"member": "Cr_Ga", "note": "HSE06's, DD-r²SCAN's, HISS's and r²SCAN's rest on an extended curve."}, {"member": "Mn_Ga", "note": "HSE06's, DD-r²SCAN's, HISS's and r²SCAN's rest on an extended curve.", "HISS": 0.08}, {"member": "Co_Ga", "note": "Its own record has further notes. HSE06's, DD-r²SCAN's, HISS's and r²SCAN's rest on an extended curve.", "HSE06": 0.07, "HISS": 0.04}, {"member": "Ni_Ga", "note": "HSE06's, DD-r²SCAN's, HISS's and r²SCAN's rest on an extended curve.", "HSE06": 0.05, "HISS": 0.01}, {"member": "Cu_Ga", "note": "Its own record has further notes. HSE06's, DD-r²SCAN's, HISS's and r²SCAN's rest on an extended curve."}, {"member": "As_Ga", "note": "Its own record has further notes. HSE06's is not found, as the level stops moving."}, {"member": "Zr_Ga", "note": "HSE06's is over 2.5."}, {"member": "Nb_Ga", "note": "Its own record has further notes. HSE06's is over 2.5."}, {"member": "Mo_Ga", "note": "HSE06's is over 2.5."}, {"member": "Tc_Ga", "note": "HSE06's is over 2.5."}, {"member": "Ru_Ga", "note": "Its own record has further notes. HSE06's, DD-r²SCAN's, HISS's and r²SCAN's rest on an extended curve."}, {"member": "Rh_Ga", "note": "Its own record has further notes. HSE06's, DD-r²SCAN's, HISS's and r²SCAN's rest on an extended curve."}, {"member": "Pd_Ga", "note": "Its own record has further notes. HSE06's, DD-r²SCAN's, HISS's and r²SCAN's rest on an extended curve."}, {"member": "Ag_Ga", "note": "Its own record has further notes. HSE06's, DD-r²SCAN's, HISS's and r²SCAN's rest on an extended curve."}, {"member": "Sb_Ga", "note": "Its own record has further notes. HSE06's is not found, as the level stops moving."}, {"member": "Hf_Ga", "note": "HSE06's is over 2.5."}, {"member": "Ta_Ga", "note": "Its own record has further notes. HSE06's is over 2.5."}, {"member": "W_Ga", "note": "HSE06's is over 2.5."}, {"member": "Re_Ga", "note": "HSE06's is over 2.5."}, {"member": "Os_Ga", "note": "Its own record has further notes. HSE06's is over 2.5. r²SCAN's rests on an extended curve."}, {"member": "Ir_Ga", "note": "Its own record has further notes. HSE06's is over 0.6. DD-r²SCAN's rests on an extended curve."}, {"member": "Pt_Ga", "note": "Its own record has further notes. HSE06's, DD-r²SCAN's, HISS's and r²SCAN's rest on an extended curve."}, {"member": "Au_Ga", "note": "Its own record has further notes. HSE06's, DD-r²SCAN's, HISS's and r²SCAN's rest on an extended curve."}, {"member": "Hg_Ga", "note": "Its own record has further notes. HSE06's, DD-r²SCAN's and HISS's rest on an extended curve.", "HSE06": 0.07, "HISS": 0.03}]}]}